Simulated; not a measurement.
{"kind": "the pinning of a ferroelectric domain wall by a point defect", "material": "PbTiO₃", "phase": "the tetragonal perovskite (P4mm), whose non-polar parent is cubic", "condition": "a bulk crystal with a and b held at SrTiO₃'s measured lattice constant (doi:10.1007/s002690000103) and c relaxed, as in an epitaxial film", "wall": "180° wall on (100)", "defect": "Sc in place of Ti, with a charge of −1", "site": "at (0.5, 0.5, 0.5) of the non-polar parent's cell", "method": "Plane-wave PAW DFT at 0 K, with no applied field and no zero-point energy, in our DFT code, whose builds are named with the runs below. The main method is r²SCAN+rVV10, on whose forces the structures were relaxed. The periodic cell has 180 sites and two walls, and is 35 Å long. Its vectors are held at the clean cell's, midway through a step. The defect repeats every 7.8 Å along the wall, one to 65 Å², and every energy is for that area. A uniform background balances its charge, with no correction. Its images make a charged sheet, whose field can attract a wall that is more polarisable than a domain. One wall was put at 4 places, 3.9 Å apart. At each, the defect began on its own site, wherever the switching had carried that, and its diffusion wasn't searched. Deep in a domain the defect lies 9.8 Å or more from either wall. Each time DFT relaxed it, the learned potential PET-MAD then relaxed 11 shaken copies, and DFT tried the lowest other forms that it found, and those from the wall's other places, if any. A wall's stated distance leaves out any slide or lean of under a fifth of a step. At its lowest place, the host's moves and any empty site count from a clean cell whose wall lies only about there, which can shift them by 0.1 Å or more. A climbing elastic band joins each place to the next. It began on the clean wall's path, and on another too where PET-MAD found a lower one from other orders of the moving rows. The wall was held flat, so that all the rows of atoms in one plane reverse together, and PET-MAD proposed the band's steps. A wall that moves row by row meets lower barriers. The values in r²SCAN, PBEsol, LDA and HSE06 are single points on the main method's structures, which tend to agree better than separate relaxations would. In one test such points' barriers in the LDA and HSE06 changed by 15 mJ/m² with the cell's length, or about a fifth of a typical 180° wall's. Our DFT code's energies are on a shifted 3×3×1 k-mesh, where the relaxations and the images of the bands had 2×2×1, at a cutoff of 540 eV (510 in HSE06). Its search for lower electronic states was on for each of those points, which were closed shells, without spin.", "numerical_checks": "For 55 cases in AlN, GaN and ZnO, a cell of 1.5 or 2 times the area, with longer columns, changed 54 bindings by 0.012 eV on average (7% of their mean size, and 0.15 eV at most, though some under 0.04 eV rose by half or more), and one by 0.22 eV, or 46% (GaN's N vacancy with a charge of +3, which took another form in the wider cell). But the barrier through the defect, less the clean wall's, fell in 46 of the 47 that have one, on average by about 100% of its mean size, and in nine enough to change its sign. For three defects in PbTiO₃, at 2.25 times the area, those two changes were 27% and 87%. For six at HfO₂'s Pbca wall, at twice the area, they were 7% and 104%, and for a charged vacancy the second changed sign. At another of HfO₂'s (010) walls three bindings fell by 8 to 38%, most for a charged vacancy that had held the wall partway through a step. So barriers, and such bindings, hold only for the cell that is named. Other walls of fluorites, and the niobates, hadn't been compared so. In 16 cases VASP's bindings on the same structures differed by 4% on average. Three times as many shaken copies changed none of 15 defects in AlN, HfO₂ and PbTiO₃ by over 1 meV, but shakes can miss a lower form altogether. Only fluorites can have had such starts, and the method says if they did. ", "series": ["The 180° wall on (100), in PbTiO₃, a bulk crystal with a and b held at SrTiO₃'s measured lattice constant (doi:10.1007/s002690000103) and c relaxed, as in an epitaxial film, with a defect at (0.5, 0.5, 0.5) of the non-polar parent's cell, in a supercell of 180 sites, changing the defect"], "lab_check": "No measured barrier or binding energy was found, nor any directly measured wall energy, so those are unchecked. The check on walls' widths was missed. In the main method PbTiO₃'s 90° wall has a width 2ξ of 3.5 Å, against 10 to 15 Å imaged at room temperature (65 to 77% less), and its energy of 70 mJ/m² is 40% above an estimate from those images (both as quoted in arXiv:cond-mat/0109257). Its 180° wall on SrTiO₃'s lattice goes from −90% to +90% in 1.4 cells, against 2 to 3 (arXiv:2209.01912). BaTiO₃'s 90° wall couldn't be compared, since its unstrained tetragonal phase is unstable at 0 K. PbTiO₃'s c/a is 1.086 in the main method and 1.167 in plain r²SCAN, against 1.064 at room temperature (2 and 10% more; doi:10.1107/S2052520616005114). Fe paired with an oxygen vacancy pins walls more than Nb does, as the hardening of PZT suggests (PMC5458888).", "frame": "The wall lies in the xy plane, with the domain A above it and B below, and a step moves it upwards, so that B grows. From the non-polar parent, A's cations are shifted against its anions towards +x, and B's towards −x, and at a 90° wall both towards +z as well. A row is a line of atoms along x.", "meanings": "The binding energy is how far the lowest of the wall's places lies below the defect deep in the domain that it prefers. It's about zero or negative for a defect that repels the wall. The highest climb is the largest rise from any place to a later one as the wall passes, where steps beyond those calculated are taken to have the clean barrier.", "binding_energy_eV": {"r²SCAN+rVV10": 0.104, "r²SCAN": 0.107, "PBEsol": 0.09, "LDA": 0.109, "HSE06": 0.127}, "energy_deep_in_B_less_that_deep_in_A_eV": {"r²SCAN+rVV10": 0.0, "r²SCAN": 0.001, "PBEsol": 0.001, "LDA": 0.001, "HSE06": 0.001}, "clean_wall's_barrier_eV": {"r²SCAN+rVV10": 0.335, "r²SCAN": 0.349, "PBEsol": 0.336, "LDA": 0.379, "HSE06": 0.417}, "barrier_of_the_step_through_the_defect_upwards_and_downwards_eV": {"r²SCAN+rVV10": [0.207, 0.206], "r²SCAN": [0.216, 0.215], "PBEsol": [0.213, 0.212], "LDA": [0.251, 0.251], "HSE06": [0.251, 0.25]}, "highest_climb_to_pass_the_defect_upwards_and_downwards_eV": {"r²SCAN+rVV10": [0.44, 0.439], "r²SCAN": [0.456, 0.456], "PBEsol": [0.426, 0.426], "LDA": [0.488, 0.487], "HSE06": [0.545, 0.544]}, "agreement": "The methods agree on the sign of the defect's binding energy to the wall, and span 29% of the largest value. The methods agree on the sign of the barrier of the step through the defect, as the mean of its two directions, less the clean wall's, and span 26% of the largest value. The methods agree on the sign of the highest climb to pass the defect, in the harder direction, less the clean wall's barrier, and span 29% of the largest value.", "as_the_wall_passes": {"states": ["defect deep in A", "wall 5.9 Å below the defect", "top of band 1", "wall 2.0 Å below the defect", "top of band 2", "wall 2.0 Å above the defect", "top of band 3", "wall 5.9 Å above the defect", "defect deep in B"], "energies_eV": {"r²SCAN+rVV10": [0.0, -0.01, 0.267, -0.104, 0.103, -0.103, 0.268, -0.009, 0.0], "r²SCAN": [0.0, -0.011, 0.276, -0.107, 0.109, -0.106, 0.278, -0.01, 0.001], "PBEsol": [0.0, -0.01, 0.277, -0.09, 0.123, -0.089, 0.277, -0.009, 0.001], "LDA": [0.0, -0.013, 0.298, -0.109, 0.143, -0.108, 0.3, -0.012, 0.001], "HSE06": [0.0, -0.013, 0.324, -0.127, 0.124, -0.126, 0.326, -0.012, 0.001]}}, "in_r²SCAN+rVV10": {"clean_wall_energy_mJ_per_m2": 177, "single_domain": {"lattice_Å": {"a": 3.905, "c": 4.133}, "tensile_stress_GPa": {"a": 1.4, "c": 0.0}, "change_of_polarisation_as_the_wall_passes_by_Berry_phases_µC_per_cm2": 180.6}, "deep_in_A": {"Sc in place of Ti": {"distances_to_the_nearest_counter_ions_Å": [1.98, 2.06, 2.06, 2.09, 2.09, 2.34], "Bader_charge": 2.08}, "furthest_move_of_a_host_atom": "O, by 0.20 Å"}, "deep_in_B": {"Sc in place of Ti": {"distances_to_the_nearest_counter_ions_Å": [1.98, 2.06, 2.06, 2.09, 2.09, 2.34], "Bader_charge": 2.08}, "furthest_move_of_a_host_atom": "O, by 0.20 Å"}, "at_the_lowest_of_the_wall's_places": {"Sc in place of Ti": {"distances_to_the_nearest_counter_ions_Å": [2.02, 2.06, 2.07, 2.08, 2.08, 2.27], "Bader_charge": 2.09}, "furthest_move_of_a_host_atom": "O, by 0.17 Å"}}, "from_the_last_filled_level_to_the_first_empty_one_on_the_k-mesh_deep_in_A_deep_in_B_and_at_the_lowest_place_eV": {"r²SCAN+rVV10": [2.41, 2.41, 2.44], "HSE06": [3.29, 3.3, 3.32], "with_the_walls_and_no_defect": {"r²SCAN+rVV10": 2.45, "HSE06": 3.34}}, "structure_in_r²SCAN+rVV10": {"about": "The atoms within 3.9 Å of the defect at the lowest of the wall's places, in Å from it.", "atoms": ["Sc 0.000 0.000 0.000", "O -0.246 2.009 0.008", "O 2.054 -0.108 -0.064", "O -0.015 -0.124 -2.067", "O -0.253 -0.044 2.059", "O -0.239 -2.065 0.011", "O -2.269 -0.069 -0.063", "Pb 1.965 -1.723 -1.944", "Pb -1.819 -1.948 1.940", "Pb -1.810 1.969 1.948", "Pb -2.183 -1.772 -1.870", "Pb 1.908 2.111 -2.019", "Pb -2.154 2.121 -1.875", "Pb 2.324 -1.911 1.926", "Pb 2.324 1.967 1.965"]}, "run_times": ["r²SCAN+rVV10 relaxation of the unit cell in our DFT code, with starts or steps proposed by the learned potential PET-MAD, and its Berry phases, 2 runs (5 atoms): 31 to 37 s each on 8 vCPUs (AMD EPYC).", "r²SCAN+rVV10 relaxations and elastic bands of a clean wall in our DFT code, with starts or steps proposed by the learned potential PET-MAD (45 atoms): 1,074 s on 8 vCPUs (AMD EPYC).", "r²SCAN+rVV10 single points in our DFT code, with a search for lower electronic states (45 atoms): 263 s on 8 vCPUs (AMD EPYC).", "r²SCAN+rVV10 relaxations and elastic bands of the clean wall in the defect's cell, in our DFT code, with starts or steps proposed by the learned potential PET-MAD (180 atoms): 1,959 s on 16 vCPUs (AMD EPYC).", "r²SCAN+rVV10 relaxations of the defect with the wall at one place, in our DFT code, with starts or steps proposed by the learned potential PET-MAD, 6 runs (180 atoms): 367 to 672 s each on 16 vCPUs (AMD EPYC, Intel Xeon).", "r²SCAN+rVV10 relaxations in our DFT code, where the defect's forms at the wall's places differed, from each other's: 12 s on 16 vCPUs (AMD EPYC).", "r²SCAN+rVV10 elastic bands of one step of the wall, in our DFT code, with starts or steps proposed by the learned potential PET-MAD, 3 runs (180 atoms): 1,302 to 1,463 s each on 16 vCPUs (AMD EPYC).", "r²SCAN+rVV10 single points in our DFT code, with a search for lower electronic states, 2 runs (180 atoms): 2,057 to 3,778 s each on 16 vCPUs (AMD EPYC, AMD EPYC 9755).", "r²SCAN single points in our DFT code, with a search for lower electronic states, 2 runs (180 atoms): 1,977 to 3,030 s each on 16 vCPUs (AMD EPYC, Intel Xeon 6975P-C).", "PBEsol single points in our DFT code, with a search for lower electronic states, 2 runs (180 atoms): 1,044 to 1,201 s each on 16 vCPUs (AMD EPYC 9755, Intel Xeon).", "LDA single points in our DFT code, with a search for lower electronic states, 2 runs (180 atoms): 327 to 1,099 s each on 16 vCPUs (AMD EPYC, AMD EPYC 9755).", "HSE06 single points in our DFT code, with a search for lower electronic states, 2 runs (180 atoms): 246 to 424 s each on one H100."]}